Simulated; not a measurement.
{"formula": "Fe3Ni2Ir", "space_group": "Cmmm", "property": "orbital make-up of the electronic states", "method": {"name": "r²SCAN, with Löwdin's projections of the states", "program": "our DFT code", "known_error": "In our tests on 61 crystals, our DFT code and VASP agreed within 0.05 eV on a centre and 1 point on a share nine times in ten, but another choice of orbitals often changes a share by 10 to 60% of itself, and typically moves a centre by 0.1 eV, or by 0.3 for an early metal's d and 0.7 for a metal's p."}, "notes": ["Our DFT code projects the states on free atoms' orbitals, made orthogonal by Löwdin's method, and our own script averages over energy, so counts and shares are approximate.", "A shell's centre is the mean energy of the middle 80% of its filled states, over all its element's atoms, and its marks are the means around their 10% and 90% points. Its count includes its share of the bonds, so a formally empty shell has one too.", "Energies are from the Fermi level, and states are counted down to −12 eV. A shell may have gaps between its marks, so its centre is a mean and needn't be a level. Weight in a distant band can pull a mark far out, and the centre too.", "Densities of states are of both spins, and are converged to about 5%, except beside narrow peaks and in dips. Those at the Fermi level are averaged over about 0.1 eV, so beside a steep edge they take in its tail.", "The rest of the states lies in shells that aren't named, such as most elements' outer s, or in no orbital, as between the atoms. Most metals' empty p shells aren't projected on, so their neighbours' counts and shares take in part of that weight.", "These states are calculated without spin–orbit coupling, which would split Ir 5d.", "The remaining notes are on the crystal's structure and ground state.", "r²SCAN puts the magnetic metals Cr, Fe and Co too low in energy beside many of their compounds, so one that has been made can seem unstable, most of all where that element is among its competing phases.", "r²SCAN can give a metal moments that are too large, or that the real one lacks, and can choose the wrong order."], "values": {"filled_shells": {"Fe 3d": {"electrons_per_atom": 6.6, "centre_eV": -3.13, "lower_mark_eV": -5.3, "upper_mark_eV": -0.8}, "Ni 3d": {"electrons_per_atom": 8.8, "centre_eV": -2.31, "lower_mark_eV": -4.3, "upper_mark_eV": -0.9}, "Ir 5d": {"electrons_per_atom": 8.1, "centre_eV": -3.43, "lower_mark_eV": -5.8, "upper_mark_eV": -0.7}}, "states_at_the_fermi_level_per_eV_per_atom": 0.75, "mean_states_per_eV_per_atom_in_ranges_from_the_fermi_level": {"−1.5 to 0 eV": 1.19, "−0.3 to 0 eV": 0.83, "0 to 0.3 eV": 0.65, "0 to 1.5 eV": 0.79}, "shares_at_the_fermi_level_percent": {"Fe 3d": 46, "Ni 3d": 21, "Ir 5d": 20, "the rest": 14}, "states_at_the_fermi_level_per_eV_per_atom_of_its_element": {"Fe 3d": 0.69, "Ni 3d": 0.46, "Ir 5d": 0.9}}, "structure": {"cell": {"a": 3.651, "b": 10.927, "c": 7.156}, "sites": [["Fe", "4k", 0, 0, 0.2397], ["Fe", "8n", 0, 0.335, 0.2396], ["Ni", "2b", 0.5, 0, 0], ["Ni", "2c", 0.5, 0, 0.5], ["Ni", "4i", 0, 0.167, 0], ["Ir", "4j", 0, 0.1601, 0.5]], "relaxed_in": "r²SCAN", "starting_structure": "a calculated one from the Alexandria database"}, "ground_state": {"method": "r²SCAN", "program": "our DFT code", "energy_above_hull_meV_per_atom": 73, "magnetic_order": "antiferromagnetic"}, "notes_on_the_results": {"notes": ["Within 1.5 eV of the Fermi level the density of states, per eV and atom and averaged over about 0.1 eV, is highest (1.96) at the lower end of that range. Within 1.5 eV of the Fermi level it is lowest (0.63) at +0.20 eV."]}, "run_times": {"this_property": ["Our DFT code, r²SCAN single point with density of states (24 atoms, 300 k-points, 1,805-point k-mesh for the density of states, spin-polarised): 11 min on 16 vCPUs (Intel Xeon)."]}}